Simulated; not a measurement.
{"formula": "Cs2CaH4", "space_group": "I4/mmm", "property": "orbital make-up of the electronic states", "method": {"name": "r²SCAN, with Löwdin's projections of the states", "program": "our DFT code", "known_error": "In our tests on 61 crystals, our DFT code and VASP agreed within 0.05 eV on a centre and 1 point on a share nine times in ten, but another choice of orbitals often changes a share by 10 to 60% of itself, and typically moves a centre by 0.1 eV, or by 0.3 for an early metal's d and 0.7 for a metal's p."}, "notes": ["Our DFT code projects the states on free atoms' orbitals, made orthogonal by Löwdin's method, and our own script averages over energy, so counts and shares are approximate.", "A shell's centre is the mean energy of the middle 80% of its filled states, over all its element's atoms, and its marks are the means around their 10% and 90% points. Its count includes its share of the bonds, so a formally empty shell has one too.", "Energies are from the valence-band top, and states are counted down to −12 eV, or −17 for Cs 5p. A shell may have gaps between its marks, so its centre is a mean and needn't be a level. Weight in a distant band can pull a mark far out, and the centre too.", "The shares of the highest filled and the lowest empty state are means over any states that are degenerate with them. Those within 0.3 eV can differ, since a flatter band nearby can outweigh that state.", "The empty d shell of Ca is projected on for the shares, and not for the counts.", "The empty d shell of Cs isn't projected on, so the other atoms' shares take in part of that weight.", "The d shell of Ca is wide enough to take in part of the neighbours' states, so its weight in the filled states can be too high.", "These states are calculated without spin–orbit coupling, which would split Cs 5p.", "The remaining notes are on the crystal's structure and ground state.", "The gap in r²SCAN is typically 20 to 30% too narrow, by our tests."], "caution": "Some of these results are doubtful; see the notes after them.", "structure": {"cell": {"a": 4.59, "c": 15.526}, "sites": [["Cs", "4e", 0, 0, 0.352], ["Ca", "2a", 0, 0, 0], ["H", "4c", 0, 0.5, 0], ["H", "4e", 0, 0, 0.1481]], "relaxed_in": "r²SCAN", "starting_structure": "a calculated one from the Materials Project"}, "values": {"filled_shells": {"Cs 5p": {"electrons_per_atom": 6.0, "centre_eV": -7.84, "lower_mark_eV": -8.1, "upper_mark_eV": -7.6}, "H 1s": {"electrons_per_atom": 1.6, "centre_eV": -0.76, "lower_mark_eV": -1.7, "upper_mark_eV": -0.3}}, "shares_within_0.3_eV_of_the_valence_band_top_percent": {"H 1s": 87, "Ca 3d": 1, "the rest": 12}, "shares_within_0.3_eV_of_the_conduction_band_bottom_percent": {"Ca 3d": 43, "H 1s": 2, "the rest": 55}, "shares_of_the_highest_filled_state_percent": {"H 1s": 92, "the rest": 8}, "shares_of_the_lowest_empty_state_percent": {"Ca 3d": 42, "H 1s": 1, "the rest": 57}}, "ground_state": {"method": "r²SCAN", "program": "our DFT code", "energy_above_hull_meV_per_atom": 0, "magnetic_order": "none"}, "notes_on_the_results": {"notes": ["The highest energy at which Cs 5p holds most of the states is −7.55 eV, and the next band begins 4.95 eV above that.", "The rest of the states lies in shells that aren't named, such as most elements' outer s, or in no orbital, as between the atoms. At the conduction-band bottom it is so large that the named shells are a poor description. Most metals' empty p shells aren't projected on, so their neighbours' counts and shares take in part of that weight."]}, "run_times": {"this_property": ["Our DFT code, r²SCAN single point with density of states, 2 runs (7 atoms, 6×6×6 k-mesh, 13×13×13 k-mesh for the density of states): 5 to 6 s each on 16 vCPUs (AMD EPYC).", "Of these, the runs added for the analysis of the shells (methods run: r²SCAN) used 80 vCPU-seconds.", "Of these, the runs added for the analysis of the band edges (methods run: r²SCAN) used 96 vCPU-seconds.", "A calculation may also rest on runs that weren't added for it."]}}